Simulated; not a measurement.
{"formula": "CoZnGe", "space_group": "P4_2/mmc", "property": "plasma frequency and Fermi velocity", "method": {"name": "r²SCAN", "program": "The DFT code and BoltzTraP2 26.3.1", "known_error": "In our tests on 28 metals, its plasma frequencies missed the measured ones by 13% in the median and were mostly too high, most of all in the magnets Fe and FeSn, at 1.7 and 2.6 times the measured."}, "notes": ["BoltzTraP2 interpolated the bands from 224 irreducible k-points. The sums over the Fermi surface are at 300 K, without spin–orbit coupling. The plasma frequency is Drude's, unscreened. All electrons are taken to have one mean free path λ, which isn't calculated. Correlations that make electrons heavier are left out.", "These are the figures of the magnetic order that is given, and can change much with that order.", "The remaining notes are on the crystal's structure and ground state.", "r²SCAN puts the magnetic metals Cr, Fe and Co too low in energy beside many of their compounds, so one that has been made can seem unstable, most of all where that element is among its competing phases."], "caution": "The crystal's structure or ground state is in some doubt; see the notes after the results.", "values": {"plasma_frequency_eV": 5.61, "rms_fermi_velocity_1e5_m_per_s": 5.78, "resistivity_times_mean_free_path_1e-16_ohm_m2": 9.76, "lowest_plasma_frequency_eV": 4.23, "highest_plasma_frequency_eV": 6.19, "resistivity_times_mean_free_path_along_best_axis_1e-16_ohm_m2": 7.96, "resistivity_times_mean_free_path_along_worst_axis_1e-16_ohm_m2": 17.8, "spin_polarisation_of_current_percent": 10}, "structure": {"cell": {"a": 4.046, "c": 5.254}, "sites": [["Co", "2e", 0, 0, 0.25], ["Zn", "2c", 0, 0.5, 0], ["Ge", "2d", 0, 0.5, 0.5]], "relaxed_in": "r²SCAN", "starting_structure": "a calculated one from the Alexandria database"}, "ground_state": {"method": "r²SCAN", "program": "dft", "energy_above_hull_meV_per_atom": 73, "magnetic_order": "ferromagnetic", "kind_of_order_is_decided_in_this_method": false}, "notes_on_the_results": {"notes": ["The plasma frequency is 6.19 eV in the ab plane and 4.23 along c, with a root mean square of 5.61.", "The resistivity times λ is 7.96 × 10⁻¹⁶ Ω m² in the ab plane and 17.8 along c, with a harmonic mean of 9.76.", "The mean plasma frequency is 4.16 eV for the majority spin and 3.77 eV for the minority spin, which add in squares. In these sums the two spins have 0.28 and 0.24 states per eV and atom, with root-mean-square velocities of 5.86 and 5.70 × 10⁵ m/s. With one relaxation time, the current's spin polarisation is 10%, in favour of the majority spin.", "The remaining notes are on the crystal's structure and ground state.", "Another structure of this formula, one built by analogy with a form of MgCoGe, in space group P4/nmm, lies 36 meV per atom below the crystal.", "The magnetic order is undecided, since the lowest states are too close to rank with confidence. DFT often gives a metal weak moments that the real one lacks, so this one's may not be real."]}, "run_times": {"this_property": ["r²SCAN single point with band energies (6 atoms, 1,152 k-points, bands at 90 k-points, spin-polarised): 43 s on 4 vCPUs (Intel Xeon).", "r²SCAN single point with band energies, 2 runs (6 atoms, 1,152 k-points, spin-polarised): 23 s (bands at 224 k-points) and 29 s (bands at 320 k-points) on 16 vCPUs (Intel Xeon).", "BoltzTraP2, band interpolation and Boltzmann transport, 2 runs (6 atoms, 12 bands): 17 s (90 irreducible k-points) and 17 s (224 irreducible k-points) on 4 vCPUs (AMD EPYC).", "Together these used 19 vCPU-minutes."]}}